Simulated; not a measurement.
{"formula": "DyVO4", "space_group": "I4_1/amd", "property": "the elastic constants, and the bulk, shear and Young's moduli", "method": {"name": "small strains, starting from the crystal as relaxed in rev-vdW-DF2", "program": "VASP 6.6.1", "run_in": "rev-vdW-DF2", "as_run": ["VASP strained the relaxed crystal, in rev-vdW-DF2."], "in_general": "The cell is strained slightly along each independent direction, its atoms are relaxed, and the elastic constants are read from the stresses, in the ground state's own method and magnetic order. The moduli are Hill's means for a dense polycrystal at 0 K. They say how a perfect crystal gives at first, and nothing of when it yields or breaks. Our DFT code, VASP or ABINIT gives the forces and stresses, and our own scripts fit the constants to them. Outside our DFT code they also relax the atoms, and they correct VASP's stress for its cutoff.", "caveats": ["Our PAW files hold the 4f electrons of Dy in the core, as those of a trivalent ion, so its 4f moments and levels are left out unless a method treats that shell by name."]}, "notes": ["VASP strained the relaxed crystal, in rev-vdW-DF2."], "caution": "Some of these results are doubtful; see the notes after them.", "values": {"bulk_modulus_in_GPa": 138, "shear_modulus_in_GPa": 52, "Young's_modulus_in_GPa": 138}, "structure": {"origin_choice": 2, "cell": {"a": 7.142, "c": 6.285}, "sites": [["Dy", "4a", 0, 0.75, 0.125], ["V", "4b", 0, 0.25, 0.375], ["O", "16h", 0, 0.0653, 0.2005]], "relaxed_in": "rev-vdW-DF2", "starting_structure": "a measured one from the Crystallography Open Database"}, "notes_on_the_results": {"notes": ["Elastic constants in GPa (atoms relaxed under strains of about 1%, x along a and y in the plane of a and b): C₁₁ = 254, C₁₂ = 49.3, C₁₃ = 85.4, C₃₃ = 312, C₄₄ = 46.3, C₆₆ = 17.2.", "A polycrystal, by Hill's mean: bulk modulus 138 GPa, shear modulus 51.6 GPa, Young's modulus 138 GPa, Poisson's ratio 0.33. The crystal is so anisotropic that the mean is only a rough guide, since Reuss's and Voigt's bounds put the shear modulus between 41.2 and 62.0 GPa."]}, "run_times": {"this_calculation": ["The learned potential PET-OMat, finite-difference Hessian to precondition DFT's relaxation, 4 runs (12 atoms): 7 to 8 s each on 4 vCPUs (Intel Xeon), summing to 31 s.", "VASP, rev-vdW-DF2 relaxation in a fixed cell for the elastic constants, 4 runs (12 atoms, 5×5×5 k-mesh): from 3.2 min to 3.8 min (both of those: 3 steps) on 16 vCPUs, summing to 15 min.", "Together these used 3.9 vCPU-hours."]}}